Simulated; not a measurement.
{"property": "XPS core-level shifts at a defect", "host": "monoclinic ZrO₂", "formula": "ZrO2", "space_group": "P2_1/c", "defect": "Y on a site of Zr next to a vacancy of O", "symbol": "Y_Zr–v_O(+1)", "charge": 1, "series": ["Core-level shifts of Y in monoclinic ZrO₂", "Core-level shifts of the host's atoms around a guest on a site of Zr next to a vacancy of O in monoclinic ZrO₂"], "method": "Every value is calculated by DFT, and not measured, in the plane-wave PAW program VASP 6.6.1. The cell has 144 sites, on a lattice from r²SCAN in our DFT code, with one mean-value k-point, a cutoff of 410 eV and the PAW files O, Y_sv and Zr_sv. The start is the lowest state of this charge in an earlier search of many sites, shapes and spins, in r²SCAN and HSE06. Its relaxation is in the meta-GGA r²SCAN, as a closed shell. That state's bonds, charges and core levels are used to choose at most three atoms, within 5.5 Å of the defect. On that structure, r²SCAN, the screened hybrid HSE06 and the GGA PBEsol give each one's binding energy as the difference of two total energies (ΔSCF), without and with a whole core hole. Its electron leaves the cell, the valence electrons relax, and the atoms and the other core electrons are held. The hole has no spin, and there is no spin–orbit coupling. Such an energy holds a constant of the PAW file, so only its shift is given, from a reference in the same supercell. Our own code aligns each cell with the perfect one by its far atoms' core levels, and takes out the potential of a charged defect's images, as Kumagai and Oba's point charges (Phys. Rev. B 89, 195205) in the crystal's calculated static permittivity. Bader charges are from critic2, with the smooth valence density summed in the whole density's basins, so they can differ from all-electron ones. The warm-ups start from neutral atoms' density, which in a charged cell draws a harmless warning from VASP's mixer (BRMIX).", "definitions": "A positive shift is to a higher binding energy. It's that between two peaks of one sample, with one Fermi level, in the limit of few defects. A defect that moves the Fermi level also moves all the peaks together, which isn't counted. A charged defect's own potential is counted, with no screening by free carriers or by a nearby defect of the other sign. The initial-state part is from the Kohn–Sham core level in the ground state, and the screening part is the rest, which is negative where the electrons screen the hole better than at the reference. The final state is the one that an SCF with a closed shell reached, and there are no satellites, widths or intensities. Few atoms lie beside a dilute defect, so a shift doesn't show that its peak could be seen. A small v is a vacancy.", "lab_check": "This method missed its lab check, whose mark was a mean miss of 25%. On 36 shifts of a host's atom with one or two known bonds changed, r²SCAN's mean miss was 0.63 eV, or 56% of the measured shifts' mean size (59% in HSE06 and 52% in PBEsol). Of the 34 that were measured at 0.3 eV or more, it gave 33 the right sign and 1 almost no shift, but it gave the smaller shift of Si–H in silicon the wrong sign. All are lines of O, C, Si, Ge or As, so no metal's line was checked, and none was measured at a lone defect in a bulk crystal. They are of the same bond at a surface, at an interface or in a film, where its strain, screening and charge differ. Our shift was too large in 13 of the 14 where our defect was charged (mostly O–H), and too small in 15 of the 22 where it was neutral. On 6 shifts between two forms of a guest, mostly in heavily doped or implanted samples, r²SCAN's mean miss was 2.55 eV (89%), with every sign right. Most of that miss is from two shifts in SiO₂ between forms of opposite charge, which it made about 2.5 times too large.", "known_error": "In our tests in r²SCAN, a cell about twice as large moved 35 shifts at 16 charged defects by a mean 0.02 eV (1.5% of their mean size) and at most 0.08, and 12 shifts at 6 neutral ones by a mean 0.04 eV (6%) and at most 0.15, at a deep defect in silicon. A cutoff of 600 eV with harder PAW files for the light elements moved 20 shifts by a mean 0.01 eV (0.7%). Like atoms' core levels in the perfect cells differ by up to 0.04 eV, and mostly by under 0.01, so a shift of under 0.1 eV means little. Searching 61 defects again, with three times the random moves, found a lower state at 7 of their 183 stable charges (4%).", "lines": [{"line": "Y 3d", "atom": "Y1", "which": "the defect's own Y", "neighbours_in_r²SCAN": "6 O at 2.16 to 2.31 Å", "Bader_charge_in_r²SCAN_e": 2.21, "against": "the line of Y_Zr(-1) in the same crystal", "shift_eV": {"r²SCAN": 0.8, "HSE06": 0.84, "PBEsol": 0.76}, "agreement_between_methods": "The three methods agree on the sign. They span 0.08 eV, or 10% of their mean size.", "parts_in_r²SCAN_eV": {"initial_state": 0.85, "screening": -0.05}, "alignment_and_images_included_in_r²SCAN_eV": 0.28, "reference_sites_in_r²SCAN": [{"neighbours": "7 O at 2.17 to 2.36 Å", "Bader_charge_e": 2.23}]}, {"line": "O 1s", "atom": "O6", "which": "the O whose bonds the defect changes most, or one of several such, which is on or near a site of its own, 2.2 Å from the nearest part of the defect", "neighbours_in_r²SCAN": "2 Zr at 2.00 to 2.11 Å and 1 Y at 2.24 Å", "Bader_charge_in_r²SCAN_e": -1.32, "against": "the line of O on the same kind of site in the perfect crystal", "shift_eV": {"r²SCAN": 0.2, "HSE06": 0.2, "PBEsol": 0.18}, "shift_from_the_mean_line_of_all_its_sites_eV": {"r²SCAN": -0.03, "HSE06": -0.05, "PBEsol": -0.04}, "agreement_between_methods": "The three methods agree on the sign. They span 0.02 eV, or 10% of their mean size.", "parts_in_r²SCAN_eV": {"initial_state": 0.19, "screening": 0.01}, "alignment_and_images_included_in_r²SCAN_eV": 0.07, "reference_sites_in_r²SCAN": [{"share": 0.5, "neighbours": "4 Zr at 2.15 to 2.27 Å", "Bader_charge_e": -1.36, "shift_from_the_mean_eV": 0.22}, {"is_this_atom's": true, "share": 0.5, "neighbours": "3 Zr at 2.05 to 2.16 Å", "Bader_charge_e": -1.3, "shift_from_the_mean_eV": -0.22}]}, {"line": "Zr 3d", "atom": "Zr8", "which": "the Zr whose bonds the defect changes most, or one of several such, which is on or near a site of its own, 2.3 Å from the nearest part of the defect", "neighbours_in_r²SCAN": "6 O at 2.04 to 2.16 Å", "Bader_charge_in_r²SCAN_e": 2.62, "against": "the line of Zr in the perfect crystal", "shift_eV": {"r²SCAN": 0.34, "HSE06": 0.38, "PBEsol": 0.33}, "agreement_between_methods": "The three methods agree on the sign. They span 0.05 eV, or 14% of their mean size.", "parts_in_r²SCAN_eV": {"initial_state": 0.32, "screening": 0.02}, "alignment_and_images_included_in_r²SCAN_eV": 0.06, "reference_sites_in_r²SCAN": [{"neighbours": "7 O at 2.05 to 2.27 Å", "Bader_charge_e": 2.66}]}], "structure_in_r²SCAN": {"shape": "One Y lies on a 7-fold site of Zr, with 6 O at 2.16 to 2.31 Å. A 3-fold site of O is empty, 2.15 Å from the Y. The empty site of O is of kind 2 of 2, which has 3 Zr at 2.05 to 2.16 Å in the perfect crystal.", "largest_force_eV_per_Å": 0.03, "triplet_above_the_closed_shell_at_this_structure_and_k_point_eV": 4.02, "nearest_and_most_shifted_atoms": {"columns": "atom, x, y and z (Å from the defect's middle), Bader charge (e), and initial-state shift (eV; O 1s, Y 3d and Zr 3d) from its own site in the perfect crystal, or for one of the defect's own atoms from its reference", "rows": ["Y1 0.913 -0.544 0.166 +2.21 +0.85", "O2 -0.460 -2.031 0.913 -1.32 -0.17", "O3 -2.883 0.979 -0.964 -1.39 +0.68", "O4 1.571 1.003 1.590 -1.36 -0.03", "O5 2.443 -1.717 -0.918 -1.36 -0.01", "O6 -0.018 -1.188 -1.773 -1.32 +0.19", "O7 2.004 -1.645 1.810 -1.36 -0.01", "Zr8 -2.216 2.233 0.642 +2.62 +0.32", "O9 1.951 1.068 -1.119 -1.37 +0.02", "Zr10 -1.707 -0.223 -2.244 +2.61 +0.11", "O11 -1.212 1.173 2.180 -1.34 +0.46", "O12 -0.493 1.380 -2.721 -1.32 +0.21", "O13 -0.356 3.052 0.739 -1.32 +0.37", "O14 -2.737 -1.682 -0.893 -1.36 +0.18", "O15 -3.702 0.967 1.567 -1.36 +0.18", "Zr16 3.059 -3.168 0.536 +2.66 +0.06", "Zr17 0.415 2.460 2.726 +2.67 +0.26", "Zr18 -3.893 2.519 -2.503 +2.66 +0.40", "O19 -2.365 -1.631 -3.557 -1.34 +0.41", "O20 -3.200 3.625 1.777 -1.34 +0.60"]}, "references": {"Y_Zr(-1)": "One Y lies on a 7-fold site of Zr, with 7 O at 2.17 to 2.36 Å."}, "primitive_cell_Å": ["5.1534 0.0000 -0.0098", "0.0000 5.2249 0.0000", "-0.8617 0.0000 5.2606"], "supercell_matrix": [[-1, -2, -1], [1, -2, 1], [-2, 1, 1]], "nearest_image_Å": 12.5}, "run_times": ["r²SCAN relaxation in VASP, with core levels and a triplet's single point, 2 runs (143 to 144 atoms): 869 to 1,646 s each on 16 vCPUs (Intel Xeon).", "r²SCAN relaxation of the perfect cell in VASP, with core levels and Bader charges (144 atoms): 405 s on 16 vCPUs (AMD EPYC).", "r²SCAN single point in VASP, and its Bader charges in critic2, 3 runs (143 to 144 atoms): 234 to 312 s each on 16 vCPUs (AMD EPYC).", "r²SCAN single points without a core hole and with each, in VASP, from a semilocal warm-up, 4 runs (143 to 144 atoms): 577 to 1,272 s each on 16 vCPUs (AMD EPYC, Intel Xeon).", "HSE06 single point without a core hole, in VASP, from a semilocal warm-up, 3 runs (143 to 144 atoms): 870 to 1,351 s each on 16 vCPUs (AMD EPYC, Intel Xeon).", "HSE06 single point with a core hole, in VASP, from a semilocal warm-up, 7 runs (143 to 144 atoms): 964 to 1,342 s each on 16 vCPUs (AMD EPYC).", "PBEsol single points without a core hole and with each, in VASP, from a semilocal warm-up, 4 runs (143 to 144 atoms): 239 to 879 s each on 16 vCPUs (AMD EPYC).", "PBEsol single point without a core hole, in VASP, from a semilocal warm-up (144 atoms): 140 s on 16 vCPUs (AMD EPYC)."]}